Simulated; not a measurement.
{"title": "A matched pair for the selective deposition of W: WF₆, with BuSH as the inhibitor, on W(110) and on Si₃N₄", "precursor": "WF₆ [tungsten hexafluoride]", "inhibitor": "BuSH [butanethiol]", "co-reactant": "H₂ [hydrogen]", "series": ["Selective deposition: each precursor, after BuSH [butanethiol], on two surfaces. The first is bare W(110), and the second is amorphous Si₃N₄ with 4.3 NH₂ and 4.3 NH per nm²", "Selective deposition: WF₆ [tungsten hexafluoride], after each inhibitor, on two surfaces. The first is bare W(110), and the second is amorphous Si₃N₄ with 4.3 NH₂ and 4.3 NH per nm²"], "method": "Plane-wave PAW DFT, on periodic slabs. Learned potentials quenched any glass and proposed the poses and paths, and r²SCAN+rVV10 refined the lowest, so it gives the structures, bond lengths and charges. The other functionals' energies are single points on those structures, with hybrids only where the slab has a gap. A lower pose or path may exist, and only a few sorts of first reaction were searched. On a layer those were up to three sorts at what is left of the surface, and one attack on the inhibitor.", "known_errors": "Such calculations failed our test of whether they predict a measured selectivity. A kinetic rule, which we fixed beforehand, turned their energies into a call of growth on one surface, on the other, or with no selectivity. It was right for 22 of 50 published cases (44%), where always saying “no selectivity” is right for 25. Of the 25 selective cases it got 6 and had 3 backwards, and it called 9 of the other 25 selective. Where all the functionals agreed it was right for 19 of 38. On 24 further cases it got 11, as does that same guess. This tests the slabs, the energies and that rule together, and says nothing of any one energy's accuracy. The simpler comparisons of rates that are given here weren't tested themselves, and neither they nor the methods' agreement should be read as a forecast of whether or where a film grows. Each surface is one small, ideal patch, which is taken to stay as it is. A rate is that of the most reactive site that was found, however scarce, so a face with few such sites can seem as reactive as one with many. Steps, grain boundaries, dirt, later reactions, the precursor's decomposition in the gas and the growth of nuclei are left out, so a ratio of first steps' rates isn't a film's selectivity. This method's transition states missed our check against measurements: r²SCAN+rVV10 put 18 of 19, mostly of small molecules on silicon and metals, lower against the gas than experiments do, and was off by 0.38 eV on average (76% of their mean size, or 3.7 decades in a rate at 250 °C), and rev-vdW-DF2 by 0.30 eV (59%). A second check judged r²SCAN+rVV10's mean errors by pass marks that we fixed beforehand. Its measurements are mostly of small molecules, and its desorptions mostly of weakly bound ones, near 200 K. The 55 free-energy barriers to desorption from metals were 22% off, mostly too high, which passes, but is no better than guessing one value for all (rev-vdW-DF2 was 30% off, mostly too low, and misses). Without Au and Ag r²SCAN+rVV10's error is 32%, which would miss. The 31 on bare oxides and graphite were 18% off, which passes (rev-vdW-DF2 was 29% off, and misses). The 20 prefactors of desorption were 1.5 decades off, mostly too high, which only just passes, but is no better than guessing one value for all. The 16 free-energy barriers to a first reaction on metals were 26% off, mostly too low, which misses (rev-vdW-DF2 was 26% off, mostly too low, and misses). The 14 free-energy barriers to a layer's decomposition on metals were 51% off, mostly too high, which misses, and is no better than guessing one value for all (rev-vdW-DF2 was 50% off, and misses). The worst was four times too high, in a perfect layer that left its fragments no free site, and 3 more layers gave no value. The 10 chances that a precursor reacts at a collision were 4.2 decades off, too high in 8, which misses, and is no better than guessing one value for all (rev-vdW-DF2 was 4.0 decades off, too high in 8, and misses). About half of those references are our estimates from the dose that saturates a face, whereas the calculation is for its best site. The 12 chances that H₂ or CH₄ reacts at a collision with a metal were 1.6 decades off, too high in 12, which passes (rev-vdW-DF2 was 1.0 decades off, too high in 10, and passes). The 43 full layers' densities were 27% off, which misses. On metals the outcome was right for 42 of 43 molecules that react on heating, and 18 of 27 that leave whole, which misses. Another 5 of its slowest cases hadn't ended. No rate was checked for a precursor of Mo, Ru or Hf, on a native oxide, or for any precursor on a layer. The Si₃N₄ slab isn't in its lowest form. The values here count from the slab as it was prepared, unless they say otherwise.", "definitions": "Energies are electronic ones, in eV, with no zero-point term. A binding energy, a top and a reaction energy count from the surface and the molecule apart, and are negative where they lie lower. A reaction's top is its highest saddle, or what stands in for one, and its products may lie higher still. Its barrier is that top above the whole molecule's bound state, as it's given. No barrier was searched between that state and the gas or a path's start, so the desorption barrier is taken as the binding's size. A reaction's values are those of the site where its path was followed, and its product may lie lower at another. A table of the fastest reaction's rates takes each method's own fastest at each temperature. But on a layer each reaction's way in from the gas was followed too, and gives the top where it's the harder step. A layer's loss counts from the intact layer, with any co-reactant apart. It's that of one of the better-held molecules, so a weaker one may go sooner, and the last ones later. A method that has no value for it is given r²SCAN+rVV10's in the fates. Those and the uptakes are a freshly dosed layer's, before any co-reactant. A star marks what is bound to the surface, and ·H a molecule or ligand that has taken up a hydrogen.", "rates": {"about": "Rates are by transition-state theory, from each named method's energies on r²SCAN+rVV10's structures, with a value for each temperature. The spread is the range of the methods' logarithms. rev-vdW-DF2 and optB88-vdW are close kin, so their agreement shows little. Gases are ideal, with their translation, rigid rotation, symmetry number and spin. Calculated vibrations are r²SCAN+rVV10's harmonic ones, of the whole molecule and of the surface's light atoms that it engages. A small imaginary one counts as real, and any under 50 cm⁻¹ is raised to that. Vibrations from the clean face are r²SCAN+rVV10's harmonic ones for the same sort of state without the inhibitor, so they leave out any entropy that crowding takes. Estimated vibrations come from a rule of ours, which turns a gas's rigid motions into soft vibrations and is fitted to calculated ones, so their prefactors are only typical ones. On 919 calculated states, most of them outside that fit, it misses the free energy's thermal part by 12% on average (about 13-fold in a rate at 280 °C), and by far more with bulky ligands, so it's shifted to match a like calculated state where there is one. Every site is taken to cover 0.2 nm², to match the calculated one, to ignore its neighbours and to trap each molecule that strikes it while it's empty. Desorption follows from that by detailed balance. “At once” marks a constant over kT/h, about 10¹³ s⁻¹, where this theory fails and no spread is given. A reaction's rate is how fast an unreacted site is converted for good, if that were its only reaction. A product can fall back until its by-product leaves, or until a further step uses it up, which is assumed to take a second. Only the time that a site spends unreacted is counted, so a rate can exceed that step's. A reaction with no barrier, whose product lies below the bound molecule, is taken straight from the gas, with no wait as that molecule, so its rate is an upper limit. A layer's group that leaves as a molecule counts as lost only once it's in the gas. An H atom that splits off an arriving molecule on a metal is assumed not to return. The rate includes the wait for a molecule, so it can't exceed the collisions, and methods that all reach that limit may still differ on the barrier. Tunnelling, other conformers and a weakly bound molecule's free gliding are left out, so the spread isn't the whole error. These are single steps on an ideal face, and not rates of growth.", "celsius": [250, 400, 550], "pressures_Pa": {"precursor": 10, "inhibitor": 100, "co-reactant": 100}}, "surfaces": {"W(110)": {"is": "bare W(110)", "work_function_eV": {"r²SCAN+rVV10": 4.99}}, "Si₃N₄": {"is": "amorphous Si₃N₄ with 4.3 NH₂ and 4.3 NH per nm²", "note": "This is one patch of 1.2 nm² of one glass, whose sites differ from each other and from other patches'. Its top has tetrahedra that share an edge, which may be unusually reactive.", "slab's_band_edges_from_the_vacuum_eV": {"r²SCAN+rVV10": {"highest_filled": -4.53, "lowest_empty": -0.76}, "HSE06-D3(BJ)": {"highest_filled": -5.15, "lowest_empty": -0.75}}}}, "precursor_on_the_clean_surfaces": {"W(110)": {"cell": "1.13 nm², 64 atoms before the gas, 3×3 k-points and 570 eV", "doubts": ["Some of these results are doubtful; see the notes after them."], "whole_molecule": {"held_by": "3 bonds between its F and the face's W and 3 bonds between its W and the face's W", "shortest_distances_Å": {"its F to the face's W": 2.09, "its W to the face's W": 2.84}, "its_most_stretched_bond": "W–F, by 12%", "bader_charge_of_the_bound_molecule_e": -1.28, "binding_energy_eV": {"r²SCAN+rVV10": -2.19, "rev-vdW-DF2": -1.66, "optB88-vdW": -1.75, "spread": "0.53 eV (24%)"}, "vibrations": "calculated", "desorption": {"log10_prefactor_per_second_at_400_C": 16.7, "log10_rate_constant_per_second": {"r²SCAN+rVV10": [-3.2, 1.3, 4.1], "rev-vdW-DF2": [2.0, 5.3, 7.4], "optB88-vdW": [1.1, 4.6, 6.8], "spread": [5.2, 4.0, 3.3]}}}, "fastest_reaction_by_r²SCAN+rVV10_at_400_C": {"equation": "WF₆ → WF₅* + F* (one of its paths)", "sort": "scission of its W–F bond", "lengths_at_its_top_Å": {"W–F, parting": 2.1}, "bader_charge_of_the_gas's_atoms_at_its_end_e": -2.07, "vibrations": "calculated", "log10_prefactor_per_second_at_400_C": 12.3}, "other_reactions": [{"equation": "WF₆ → WF₅* + F* (one of its paths)", "notes_on_the_results": {"doubts": ["At 400 °C its product mostly falls back."]}}], "notes_on_the_results": {"doubts": ["The search for poses also met a reacted state (WF₆ → WF₄* + F* + F*) at about -4.1 eV in r²SCAN+rVV10, below the bound molecule and every product on the surface that is given. No path to it is given, so the molecule may be held more firmly than these values and rates suggest."]}}, "Si₃N₄": {"cell": "1.16 nm², 105 atoms before the gas, 1×1 k-points and 570 eV", "doubts": ["Some of these results are doubtful; see the notes after them."], "whole_molecule": {"held_by": "1 bond between its F and the face's Si, 2 bonds between its W and the face's N and 3 hydrogen bonds between its F and the face's H", "shortest_distances_Å": {"its F to the face's Si": 1.81, "its W to the face's N": 2.18, "its F to the face's H": 2.08}, "its_most_stretched_bond": "W–F, by 23%", "bader_charge_of_the_bound_molecule_e": -0.63, "binding_energy_eV": {"r²SCAN+rVV10": -1.37, "rev-vdW-DF2": -1.05, "optB88-vdW": -1.21, "HSE06-D3(BJ)": -1.27, "ωB97M-V": -1.33, "spread": "0.32 eV (23%)"}, "vibrations": "calculated", "desorption": {"log10_prefactor_per_second_at_400_C": 18.7, "log10_rate_constant_per_second": {"r²SCAN+rVV10": [7.1, 9.7, 11.3], "rev-vdW-DF2": [10.2, 12.1, "at once"], "optB88-vdW": [8.6, 10.9, 12.3], "HSE06-D3(BJ)": [8.1, 10.5, 12.0], "ωB97M-V": [7.4, 10.0, 11.6], "spread": [3.1, 2.4, null]}}}, "fastest_reaction_by_r²SCAN+rVV10_at_400_C": {"equation": "N–H* + WF₆ → N–WF₅* + HF", "doubts": ["Some of these results are doubtful; see the notes after them."], "sort": "exchange of its F with the face's N–H", "lengths_at_its_top_Å": {"N–H, parting": 3.68, "W–F, parting": 3.58, "W–N, forming": 1.92}, "reaction_energy_with_the_by_product_in_the_gas_eV": {"r²SCAN+rVV10": -0.14, "rev-vdW-DF2": -0.11, "optB88-vdW": -0.24, "HSE06-D3(BJ)": -0.44, "spread": "0.33 eV (236%)"}, "desorption_barrier_of_the_by_product_eV": {"r²SCAN+rVV10": 0.35, "rev-vdW-DF2": 0.28, "optB88-vdW": 0.32, "HSE06-D3(BJ)": 0.27, "spread": "0.08 eV (23%)"}, "vibrations": "calculated", "log10_prefactor_per_second_at_400_C": 15.9, "notes_on_the_results": {"doubts": ["Its saddle is very loose, or another motion's."]}}, "other_reactions": [{"equation": "WF₆ → WF₅* + F*, opening one of the face's Si–N bonds", "doubts": ["Some of these results are doubtful; see the notes after them."], "notes_on_the_results": {"doubts": ["At 400 °C its product mostly falls back.", "Its top has no imaginary vibration among the atoms that were moved, so it's very flat, or needs more of the face to move.", "One of its bonds parts where no saddle was located, so its saddle is that of another stage."]}}], "notes_on_the_results": {"doubts": ["The bound molecule has a bond far longer than in the gas (W–F, by 23%), so it's only loosely called whole."]}}}, "inhibitor_on_the_clean_surfaces": {"W(110)": {"cell": "1.13 nm², 64 atoms before the gas, 3×3 k-points and 510 eV", "whole_molecule": {"held_by": "2 bonds between its S and the face's W", "shortest_distances_Å": {"its S to the face's W": 2.42}, "bader_charge_of_the_bound_molecule_e": -0.22, "binding_energy_eV": {"r²SCAN+rVV10": -2.16, "rev-vdW-DF2": -1.87, "optB88-vdW": -1.83, "spread": "0.33 eV (15%)"}, "vibrations": "calculated", "desorption": {"log10_prefactor_per_second_at_400_C": 18.0, "log10_rate_constant_per_second": {"r²SCAN+rVV10": [-1.8, 2.7, 5.5], "rev-vdW-DF2": [1.1, 4.9, 7.3], "optB88-vdW": [1.5, 5.2, 7.5], "spread": [3.3, 2.5, 2.0]}}}, "fastest_reaction_by_r²SCAN+rVV10_at_400_C": {"equation": "BuSH → SBu* + H*, by S–H scission", "doubts": ["Some of these results are doubtful; see the notes after them."], "sort": "scission of its S–H bond", "bader_charge_of_the_gas's_atoms_at_its_end_e": -1.09, "vibrations": "calculated", "notes_on_the_results": {"doubts": ["No barrier was found on the path to its product, so its rate is an upper limit."]}}, "other_reactions": [{"equation": "BuSH → C₄H₉* + S* + H*, in which further bonds part too", "doubts": ["Some of these results are doubtful; see the notes after them."], "notes_on_the_results": {"doubts": ["Bonds other than its own changed too, and the energies include that.", "A path with a saddle 0.62 eV lower was passed over, for its poorer product or its other stages.", "Its reaction energy is that of a lower form of the product, to which no way was calculated."]}}]}, "Si₃N₄": {"cell": "1.16 nm², 105 atoms before the gas, 1×1 k-points and 510 eV", "whole_molecule": {"held_by": "1 hydrogen bond between its H and the face's N and 1 hydrogen bond between its S and the face's H", "shortest_distances_Å": {"its H to the face's N": 2.03, "its S to the face's H": 2.5}, "bader_charge_of_the_bound_molecule_e": -0.04, "binding_energy_eV": {"r²SCAN+rVV10": -0.77, "optB88-vdW": -0.87, "HSE06-D3(BJ)": -0.88, "ωB97M-V": -0.77}, "vibrations": "calculated", "desorption": {"log10_prefactor_per_second_at_400_C": 17.1, "log10_rate_constant_per_second": {"r²SCAN+rVV10": [10.9, 12.3, 13.2], "rev-vdW-DF2": [11.5, 12.8, "at once"], "optB88-vdW": [9.9, 11.6, 12.6], "HSE06-D3(BJ)": [9.8, 11.5, 12.5], "ωB97M-V": [10.9, 12.3, 13.2], "spread": [1.7, 1.3, null]}}}, "fastest_reaction_by_r²SCAN+rVV10_at_400_C": {"equation": "NH₂* + BuSH → SBu* + NH₃", "sort": "condensation of its S–H with the face's N–H group", "lengths_at_its_top_Å": {"S–H, parting": 2.42, "H–N, forming": 1.02, "Si–S, forming": 2.84}, "reaction_energy_with_the_by_product_in_the_gas_eV": {"r²SCAN+rVV10": -0.19, "rev-vdW-DF2": -0.22, "optB88-vdW": -0.29, "HSE06-D3(BJ)": -0.34, "ωB97M-V": -0.2, "spread": "0.15 eV (79%)"}, "the_same_with_the_product_settled_to_a_lower_form_which_the_rates_do_not_use_eV": {"r²SCAN+rVV10": -0.32, "rev-vdW-DF2": -0.33, "optB88-vdW": -0.42, "HSE06-D3(BJ)": -0.46, "ωB97M-V": -0.36, "spread": "0.14 eV (44%)"}, "desorption_barrier_of_the_by_product_eV": {"r²SCAN+rVV10": 0.54, "rev-vdW-DF2": 0.51, "optB88-vdW": 0.57, "HSE06-D3(BJ)": 0.56, "ωB97M-V": 0.55, "spread": "0.06 eV (11%)"}, "vibrations": "calculated", "log10_prefactor_per_second_at_400_C": 11.5}, "other_reactions": [{"equation": "BuSH → SBu* + H*, by S–H scission, opening one of the face's Si–N bonds", "notes_on_the_results": {"doubts": ["At 400 °C its product mostly falls back."]}}]}}, "inhibitor_layers": {"W(110)": {"form": "a layer of C₄H₉S from BuSH, held by S–W bonds (BuSH → C₄H₉S* + ½ H₂)", "molecules_in_the_cell": 9, "molecules_per_nm2": 6.1, "height_Å": 8.1, "bonds_to_the_face": {"S–W": {"for_each_molecule": 2.9, "mean_Å": 2.48}}, "share_of_the_face_hidden_from_above": 0.99, "widest_opening_from_above_Å": 0.4, "widest_opening_with_one_missing_Å": 3.0, "energy_of_adding_the_first_eV": {"r²SCAN+rVV10": -2.84, "rev-vdW-DF2": -2.58, "optB88-vdW": -2.56, "spread": "0.28 eV (10%)"}, "loss_by_heat": {"equation": "C₄H₉S* → C₄H₉* + S*", "doubts": ["Some of these results are doubtful; see the notes after them."], "vibrations": "calculated and estimated", "notes_on_the_results": {"doubts": ["By r²SCAN+rVV10 at 400 °C its product mostly falls back, so its rate of crossing is an upper limit on its decomposing by this path.", "In C₄H₉S* → C₄H₉* + S* nothing was followed to the gas. Its products were reached by no joined path, and may still lie far above their lowest places. So the molecule may decompose nearly as fast as it crosses that top.", "Its reaction energy is that of a lower form of the product, to which no way was calculated.", "The layer is crowded, in that its weakest molecule gains 0.6 eV less than a lone one in r²SCAN+rVV10. Any one molecule's loss can relieve that, so a fast loss may only thin the layer."]}}, "loss_by_H₂": {"equation": "C₄H₉S* + H₂ → BuSH + H*", "doubts": ["Some of these results are doubtful; see the notes after them."], "note": "In r²SCAN+rVV10 its top is crossed far faster than this, and the rate is set by the escape of what leaves.", "reaction_energy_with_the_by_product_in_the_gas_eV": {"rev-vdW-DF2": 2.11, "optB88-vdW": 2.34}, "vibrations": "calculated", "notes_on_the_results": {"doubts": ["Another proposed path, which might be lower, came to nothing in DFT.", "A stretch of its way has no located saddle, and a higher one may lie there.", "This is of H₂'s binding. No bound state of the whole molecule was found.", "The layer is crowded, in that its weakest molecule gains 0.6 eV less than a lone one in r²SCAN+rVV10. Any one molecule's loss can relieve that, so a fast loss may only thin the layer."]}}}, "Si₃N₄": {"height_Å": 4.0, "bonds_to_the_face": {"S–Si": {"for_each_molecule": 1.0, "mean_Å": 2.16}}, "share_of_the_face_hidden_from_above": 0.75, "widest_opening_with_one_missing_Å": 5.9, "face's_protons_left_in_the_cell": {"N–H": 9}, "energy_of_adding_the_first_eV": {"r²SCAN+rVV10": -0.42, "rev-vdW-DF2": -0.42, "optB88-vdW": -0.54, "HSE06-D3(BJ)": -0.61, "ωB97M-V": -0.45, "spread": "0.19 eV (45%)"}, "notes_on_the_results": {"doubts": ["By r²SCAN+rVV10 this form wouldn't be taken up in 100 s at 100 Pa and then stay for a second, between 100 and 300 °C, so the layer may not form."]}}}, "precursor_on_a_full_layer": {"W(110)": {"note": "These take the layer as given, though r²SCAN+rVV10 doesn't show it to stay at 250 or 400 or 550 °C.", "doubts": ["Some of these results are doubtful; see the notes after them."], "not_searched": ["The clean face's reaction WF₆ → WF₅* + F* wasn't searched here."], "whole_molecule": {"held_by": "the charge that it has traded with the surface, with no bond or hydrogen bond, going by distances", "shortest_distances_Å": {"its F to an inhibitor's H": 2.41}, "height_of_its_W_above_the_undisturbed_layer's_highest_heavy_atom_Å": 3.0, "bader_charge_of_the_bound_molecule_e": -0.51, "binding_energy_eV": {"r²SCAN+rVV10": -0.91, "rev-vdW-DF2": -0.78, "optB88-vdW": -0.94, "spread": "0.16 eV (18%)"}, "vibrations": "estimated", "desorption": {"log10_prefactor_per_second_at_400_C": 15.5, "log10_rate_constant_per_second": {"r²SCAN+rVV10": [8.1, 9.7, 10.8], "rev-vdW-DF2": [9.3, 10.7, 11.6], "optB88-vdW": [7.8, 9.6, 10.6], "spread": [1.5, 1.1, 1.0]}}}, "notes_on_the_results": {"doubts": ["The bound precursor is partly or wholly an ion, with no bond to the face or the layer. Such ions repel, so this binding holds only for about one to a cell, and doesn't show that they would fill the sites. No hybrid checked that transfer of charge, which semilocal functionals tend to overstate."]}}, "Si₃N₄": "It wasn't calculated, since this layer isn't shown to stay at any of these temperatures, by any of the methods."}, "precursor_on_a_layer_with_one_molecule_missing": {"W(110)": {"note": "These take the layer as given, though r²SCAN+rVV10 doesn't show it to stay at 250 or 400 or 550 °C.", "doubts": ["Some of these results are doubtful; see the notes after them."], "not_searched": ["The clean face's reaction WF₆ → WF₅* + F* wasn't searched here."], "whole_molecule": {"held_by": "bonding of its F to the face's W and bonding of its W to the face's W", "shortest_distances_Å": {"its F to the face's W": 2.07, "its W to the face's W": 2.83}, "height_of_its_W_above_the_undisturbed_layer's_highest_heavy_atom_Å": -4.7, "bader_charge_of_the_bound_molecule_e": -1.88, "binding_energy_eV": {"r²SCAN+rVV10": -1.97, "rev-vdW-DF2": -1.42, "optB88-vdW": -1.75, "spread": "0.55 eV (28%)"}, "vibrations": "estimated", "desorption": {"log10_prefactor_per_second_at_400_C": 17.7, "log10_rate_constant_per_second": {"r²SCAN+rVV10": [-0.6, 3.5, 6.1], "rev-vdW-DF2": [4.6, 7.6, 9.4], "optB88-vdW": [1.5, 5.1, 7.4], "spread": [5.2, 4.1, 3.3]}}}, "notes_on_the_results": {"doubts": ["The search met a form of the layer that lies 0.20 eV below the one that it was given, and its energies count from that.", "The search moved inhibitors by up to 2.8 Å across the face, and the energies include that. No barrier to those moves was calculated, so the layer may block more than this shows."]}}, "Si₃N₄": "It wasn't calculated, since this layer isn't shown to stay at any of these temperatures, by any of the methods."}, "comparison": {"about": "These are calculated steps on ideal slabs, and no forecast of whether or where a film grows, even where the methods agree. A rule that we built on such steps called 22 of 50 published cases of selective deposition rightly (44%), where always saying “no selectivity” gets 25. What follows comes from the same states as the rates above. The precursor's uptake is how often an empty site gains it for at least a second. Where the bound molecule stays that long, every collision is assumed to count, less any that a calculated saddle before that state turns back. Otherwise it's the collisions times the chance of its likeliest reaction that leaves its central atom there. It has a range where a product can fall back or carry that atom off, or where the whole molecule, if it ignored its neighbours, would fill most sites but leaves within a second, as the further step that uses that state up takes a second or no time. Where r²SCAN+rVV10 has a by-product leave within that second, its calculated exit is the further step, and gives no range. By our own criterion the inhibitor stays where a lone molecule takes the layer's form within 100 s at 100 Pa, and then can't return to the gas within a second. A form that loses an H to a metal, or an acidic one to a bare metallic nitride's N or a metal's adsorbed O (whose hop to the metal is assumed), stays instead unless it's over 0.2 eV uphill in free energy, with that H adsorbed or gone as H₂ at 0.1 Pa, and always where we lack the H's energy. The layer is then taken to be complete, unless heat removes one of its molecules, or takes one over the top of a scission on a metal (other than a β hydrogen's), within a second, which may only thin it, and the precursor then has no rate. Nor has it where a form that wouldn't last crosses such a top, or loses one of two fragments other than H, sooner than it returns to the gas. Otherwise, where no form stays the surface is taken to be clean, though a few molecules may still break there, and where only another form does, whose layer wasn't calculated, the precursor has no rate. A layer is full by our own cut-off on what a further molecule gains, and a missing molecule's site is as it was before the inhibitor came. Further bonds, cross-links and reactions of a molecule's leftover ligands are left out, and only a few sorts of loss were searched. A form that has given off a by-product is assumed not to return, though on a hydroxylated oxide it might, by taking a neighbouring OH's proton.", "the_inhibitor's_fate": {"W(110)": {"r²SCAN+rVV10": ["thins or decomposes", "thins or decomposes", "thins or decomposes"], "rev-vdW-DF2": ["thins or decomposes", "thins or decomposes", "thins or decomposes"], "optB88-vdW": ["thins or decomposes", "thins or decomposes", "thins or decomposes"]}, "Si₃N₄": {"r²SCAN+rVV10": ["reacts too slowly to stay", "reacts too slowly to stay", "reacts too slowly to stay"], "rev-vdW-DF2": ["reacts too slowly to stay", "reacts too slowly to stay", "reacts too slowly to stay"], "optB88-vdW": ["reacts too slowly to stay", "reacts too slowly to stay", "reacts too slowly to stay"], "HSE06-D3(BJ)": ["reacts too slowly to stay", "reacts too slowly to stay", "reacts too slowly to stay"], "ωB97M-V": ["reacts too slowly to stay", "reacts too slowly to stay", "reacts too slowly to stay"]}}, "log10_of_the_precursor's_uptake_on_W(110)_over_that_on_Si₃N₄": {"without the inhibitor": {"r²SCAN+rVV10": [0.2, 0.5, 0.8], "rev-vdW-DF2": [0.7, 1.2, 1.4], "optB88-vdW": [0.0, 0.3, 0.5], "spread": [0.7, 0.9, 0.9]}}, "at_400_C": {"without the inhibitor": "By r²SCAN+rVV10, on W(110) the precursor is taken up by reacting (WF₆ → WF₅* + F* (one of its paths)), at about 10^4 s⁻¹. On Si₃N₄ the precursor is taken up by reacting (N–H* + WF₆ → N–WF₅* + HF), at about 10^4 s⁻¹. Its calculated uptake is within tenfold on the two by r²SCAN+rVV10 and optB88-vdW, but at least tenfold faster on W(110) by rev-vdW-DF2. It's over 1 s⁻¹ on both by all 3 methods."}}, "run_times": {"about": "Measured hours of all the calculations that this pair draws on, most of which other records share. A card is a GPU.", "programs": ["dft", "dft", "PET-MAD-S 1.6.0", "dft-python", "simple-dftd3 1.7"], "r²SCAN+rVV10": {"core_hours": 2293.78}, "rev-vdW-DF2": {"core_hours": 260.32}, "optB88-vdW": {"core_hours": 256.79}, "HSE06-D3(BJ)": {"core_hours": 4.67, "card_hours": 0.09}, "ωB97M-V": {"core_hours": 10.56, "card_hours": 0.13}, "searches, and other runs": {"core_hours": 673.13, "card_hours": 0.25}}}